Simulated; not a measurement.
{"formula": "MgCdGe2As4", "space_group": "I-4", "property": "point defect", "of": {"defect": "Ge vacancy", "site": ["Ge", "2d", 0, 0.5, 0.75]}, "method": {"name": "HSE06 supercell at one k-point, with the atoms held where r²SCAN+rVV10 left them after a search in PBEsol, and corrected for its size", "program": "VASP 6.6.1, with our DFT code for the band gap and the permittivities, our DFT code for the step to the valence-band top, and pydefect 0.10.1 for the correction", "known_error": "This sort of defect wasn't checked systematically, but donors' levels deeper than 0.1 eV were 0.3 eV from measured ones on average, and anion vacancies' 0.5 eV. Any check of this hybrid's levels against measurement, here or in the notes, used r²SCAN's step from the supercell's highest filled level to the valence-band top. None was repeated with the hybrid's own step, which is used here. That step is calculated in our DFT code, and is taken to be the same in VASP."}, "notes": ["Charges from +2 to −4 were calculated, in a supercell of 48 atoms whose images lie 10.9 Å apart. There, at one mean-value k-point, away from Γ, VASP relaxed 37 defect structures with PBEsol, and then, with r²SCAN+rVV10, the best at each charge that the defect held. A relaxation stops, often at its first step in the second functional, once it is predicted to gain under 4 meV more in the first or 8 meV in the second, and that gain is counted. One that runs out of steps may have up to 50 meV left. The size correction (after Kumagai and Oba) uses a static permittivity of 13.7 to 13.9 by axis. Of two sites it is on the one that is lowest at a charge of −4, by 0.22 eV in PBEsol. Its other charges were started only there, and on another site its levels may differ."], "caution": "Some of these results are doubtful; see the notes after them.", "values": {"host_band_gap_eV": 1.11, "stable_charges": [2, 0], "transition_levels": [{"charges": "+2/0", "above_valence_band_eV": 0.14, "below_conduction_band_eV": 0.97}]}, "structure": {"cell": {"a": 5.949, "c": 11.142}, "sites": [["Mg", "2a", 0, 0, 0], ["Cd", "2c", 0, 0.5, 0.25], ["Ge", "2b", 0, 0, 0.5], ["Ge", "2d", 0, 0.5, 0.75], ["As", "8g", 0.2232, 0.2532, 0.6232]], "relaxed_in": "r²SCAN+rVV10", "starting_structure": "a calculated one from the Open Quantum Materials Database"}, "ground_state": {"method": "r²SCAN+rVV10", "program": "our DFT code", "energy_above_hull_meV_per_atom": 6, "magnetic_order": "none"}, "notes_on_the_results": {"notes": ["VASP then ran HSE06 on seven of the defect's structures and on the perfect cell, with the atoms held. Those are the states that were stable in r²SCAN or might become so, and the hybrid hasn't tested any other charge. The valence-band top is the perfect cell's highest level, moved by HSE06's own step from its k-point to the true top, and the gap of 1.1 eV is HSE06's by our DFT code. The step from the perfect cell's highest filled level to the valence-band top is 0.38 eV, by two HSE06 runs in our DFT code on r²SCAN+rVV10's structures: the perfect supercell at its one k-point, and the crystal's own cell on a k-mesh. Having only one k-point shifts that level, usually downwards through the exact exchange, and counting the step from it cancels that error.", "A hybrid can put a charge's structures and spins in another order than r²SCAN+rVV10 does, and tends to favour bonds between anions. So any other one that r²SCAN+rVV10 had relaxed was to be repeated too, if by r²SCAN+rVV10's differences of energy it would come within 0.2 eV of being stable in HSE06, or within 0.8 eV where it has more such bonds than r²SCAN+rVV10's choice. That added one run, at a charge of −2, but that changes none of the stable states.", "As the Fermi level rises through the gap, the defect's charge goes from +2 to 0. (+2/0) lies 0.14 eV above the valence-band top and 0.97 eV below the conduction-band bottom. It takes more than one electron at once (negative U), and there the charge +1 lies 0.23 eV higher. No negative state was found to be stable in the gap (though the crossing (0/−2) lies only 0.04 eV inside the conduction band).", "Counting from the valence-band top, the study from r²SCAN+rVV10's energies, in the same gap, has (+2/0) at 0.04 eV; (0/−2) at 1.06 eV.", "At a charge of 0, one As atom nearby moves 2.2 Å, into the empty site, and then has 3 As at 2.46 to 2.49 Å. At a charge of +2, one As atom nearby moves 2.2 Å, into the empty site, and then has 3 As at 2.46 Å.", "At a charge of −2 or above, the vacancy's holes can bond the anions around it in many ways. So further starting structures brought those anions together, or moved one towards the empty site. The most promising new structures, if any, were also relaxed in r²SCAN+rVV10, and count where it finds them clearly lower. A still lower one isn't ruled out. That near the valence-band top, and at so high a charge, (+2/0) may not lie in the gap at all, given the error of the correction for the cell's size.", "At a charge of 0 and +2 it has in effect become As on Ge's site beside a vacancy of As. No barrier to that change was calculated, so a plain vacancy may persist, with other levels. Only the nearest neighbours are listed, so longer bonds may be left out.", "The remaining notes are on the crystal's structure and ground state.", "At its size, the gap in r²SCAN+rVV10 is typically 20 to 40% too narrow, by our tests, and can be under half the real one."]}, "run_times": {"this_property": ["Our DFT code, r²SCAN single point, 2 runs (8 atoms): 10 s (4×4×4 k-mesh) and 13 s (200 k-points) on 4 vCPUs.", "Our DFT code, r²SCAN single point with band energies, 3 runs (8 atoms): from 9 s (128 k-points, bands at 3 k-points) to 23 s (128 k-points, bands at 97 k-points) on 4 vCPUs, summing to 45 s.", "Our DFT code, HSE06 single point with band energies (8 atoms, 75 k-points, bands at 2 k-points): 60 s on 16 vCPUs (AMD EPYC).", "Our DFT code, r²SCAN DFPT Γ-point phonons, permittivity and Born charges with their ground state (8 atoms, 200 k-points, further k-points of its own for the field's response): 2.7 min on 16 vCPUs (AMD EPYC).", "pydefect, finite-size charge corrections, 42 runs: 2 to 4 s each on 4 vCPUs, summing to 89 s.", "Our DFT code, HSE06 single point of the perfect supercell for the step to the valence-band top (48 atoms, 1 k-point): 25 s on 16 vCPUs (Intel Xeon).", "Our DFT code, HSE06 single point with band edges for the step to the valence-band top (8 atoms, 125 k-points): 24 s on 16 vCPUs (Intel Xeon).", "Its runs, timed or not, include those on the perfect crystal, and the semilocal search for the defect's structures."]}}